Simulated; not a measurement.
{"formula": "CaAlSiH", "space_group": "P3m1", "property": "band gap under pressure", "method": {"name": "r²SCAN, from cells of slightly less and more volume with the shape and atoms relaxed, at 0 K", "program": "dft", "known_error": "In our tests of r²SCAN on nine mostly stiff crystals without moments, the gap's dE/d ln V was on average 1.0 eV from the measured one and its dE/dP 7 meV per GPa, though a soft crystal's error per GPa can be many times that."}, "caution": "Some of these results are doubtful; see the notes after them.", "values": {"gap_slope_with_pressure_meV_per_GPa": -29.3, "gap_slope_with_log_volume_eV": 1.54, "least_direct_gap_slope_with_log_volume_eV": -0.69, "hydrostatic_bulk_modulus_GPa": 52.4}, "structure": {"cell": {"a": 4.126, "c": 4.732}, "sites": [["Ca", "1a", 0, 0, 0], ["Al", "1b", "1/3", "2/3", 0.4578], ["Si", "1c", "2/3", "1/3", 0.5671], ["H", "1b", "1/3", "2/3", 0.0916]], "relaxed_in": "r²SCAN", "starting_structure": "a calculated one from the Materials Project"}, "ground_state": {"method": "r²SCAN", "program": "dft", "energy_above_hull_meV_per_atom": 5, "band_gap_eV": 0.64, "magnetic_order": "none"}, "notes_on_the_results": {"notes": ["With 2% less and more volume (steps of 0.02 in ln V), and the shape and atoms relaxed, the pressure changes by +1.08 and −1.01 GPa, which is a bulk modulus of 52.4 GPa. Each 1% of volume changes a by 0.18% and c by 0.63%.", "The r²SCAN gap changes by −30 meV when squeezed and by +32 meV when stretched, so dE/d ln V is 1.54 eV and dE/dP is −29.3 meV per GPa.", "The least direct gap changes by +16 meV when squeezed and by −11 meV when stretched, so its dE/d ln V is −0.69 eV and its dE/dP is 13.1 meV per GPa.", "A slope of under 1 eV in the volume is within the method's error, so even its sign is unsure.", "The remaining notes are on the crystal's structure and ground state.", "At its size, the gap in r²SCAN is typically 20 to 40% too narrow, by our tests, and can be under half the real one."]}, "run_times": {"this_property": ["r²SCAN relaxation in a fixed cell, 5 runs (4 atoms, 648 k-points): from 9 s (1 step) to 17 s (2 steps) on 4 vCPUs (AMD EPYC), summing to 71 s.", "r²SCAN single point with band energies, 3 runs (4 atoms, 448 k-points, bands at 39 k-points): 10 to 11 s each on 4 vCPUs (AMD EPYC), summing to 32 s.", "Together these used 6.9 vCPU-minutes."]}}